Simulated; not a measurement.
{"formula": "Ti2Rh2In3", "space_group": "R-3m", "property": "plasma frequency and Fermi velocity", "method": {"name": "r²SCAN", "program": "The DFT code and BoltzTraP2 26.3.1", "known_error": "In our tests on 28 metals, its plasma frequencies missed the measured ones by 13% in the median and were mostly too high, most of all in the magnets Fe and FeSn, at 1.7 and 2.6 times the measured."}, "notes": ["BoltzTraP2 interpolated the bands from 169 irreducible k-points. The sums over the Fermi surface are at 300 K, without spin–orbit coupling. The plasma frequency is Drude's, unscreened. All electrons are taken to have one mean free path λ, which isn't calculated. Correlations that make electrons heavier are left out."], "structure": {"cell": {"a": 4.476, "c": 22.079}, "sites": [["Ti", "6c", 0, 0, 0.3847], ["Rh", "6c", 0, 0, 0.2636], ["In", "3a", 0, 0, 0], ["In", "6c", 0, 0, 0.1345]], "relaxed_in": "r²SCAN", "starting_structure": "a calculated one from the Alexandria database"}, "values": {"plasma_frequency_eV": 3.15, "rms_fermi_velocity_1e5_m_per_s": 3.76, "resistivity_times_mean_free_path_1e-16_ohm_m2": 20.3, "lowest_plasma_frequency_eV": 2.49, "highest_plasma_frequency_eV": 4.17, "resistivity_times_mean_free_path_along_best_axis_1e-16_ohm_m2": 11.8, "resistivity_times_mean_free_path_along_worst_axis_1e-16_ohm_m2": 31.7}, "ground_state": {"method": "r²SCAN", "program": "dft", "energy_above_hull_meV_per_atom": 63, "magnetic_order": "none"}, "notes_on_the_results": {"notes": ["The plasma frequency is 2.49 eV in the ab plane and 4.17 along c, with a root mean square of 3.15. On their own k-mesh, these sums have 0.49 states per eV and atom at the Fermi level.", "The resistivity times λ is 31.7 × 10⁻¹⁶ Ω m² in the ab plane and 11.8 along c, with a harmonic mean of 20.3."]}, "run_times": {"this_property": ["r²SCAN single point with band energies, 2 runs (7 atoms, 392 k-points): 16 s (bands at 88 k-points) and 16 s (bands at 169 k-points) on 4 vCPUs (AMD EPYC).", "r²SCAN single point with band energies (7 atoms, 392 k-points, bands at 320 k-points): 12 s on 16 vCPUs (AMD EPYC).", "BoltzTraP2, band interpolation and Boltzmann transport, 2 runs (7 atoms, 4 bands): 2 s (88 irreducible k-points) and 2 s (169 irreducible k-points) on 4 vCPUs (Intel Xeon).", "Together these used 5.6 vCPU-minutes."]}}